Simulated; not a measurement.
{"formula": "Y6AuTe3Se2", "space_group": "C2/m", "property": "optical response and colour of a metal", "method": {"name": "r²SCAN+rVV10", "program": "dft", "known_error": "In our tests on 21 metals, its reflectance near 633 nm missed the measured one by 4 percentage points in the median, but by 19 to 28 in copper, TiN and AuAl₂, and in an earlier test by 38 in VN."}, "notes": ["The spectrum is that of independent particles, without local fields or spin–orbit coupling. The free electrons' damping isn't calculated, but taken as 0.1 eV. The transitions between bands are smeared by 0.1 eV, and their lifetimes, which would smooth peaks and dips, are left out.", "A reflectance is a flat surface's at normal incidence, and the colour is that of its mirror reflection in daylight. They and ε are means over polarisations. The film is free-standing and has that mean ε, and the sunlight is AM1.5G. The sphere is far smaller than the wavelength, and a value for a range is a mean over photon energy. The dip is the lowest clear local minimum from 390 to 750 nm, and its place is only rough.", "The lowest plasmon is taken as the first energy at which ε₁ rises through zero with an ε₂ under 2, or under 5 if that zero is sharp. The strongest peak of energy loss can lie far higher. Over 8 eV ε₁ often grazes zero, so the plasmon can be many eV wide, and another zero could have counted. Its energy hasn't been tested against measurement."], "structure": {"cell": {"a": 7.313, "b": 12.62, "c": 7.405, "beta": 108.98}, "sites": [["Y", "4i", 0.2477, 0, 0.7732], ["Y", "8j", 0.2358, 0.1619, 0.2233], ["Au", "2a", 0, 0, 0], ["Te", "2d", 0, 0.5, 0.5], ["Te", "4h", 0, 0.1718, 0.5], ["Se", "4g", 0, 0.3347, 0]], "relaxed_in": "r²SCAN+rVV10", "starting_structure": "a calculated one from the Alexandria database"}, "values": {"unscreened_plasma_energy_of_free_electrons_eV": 2.39, "least_unscreened_plasma_energy_over_polarisations_eV": 2.32, "polarisation_of_plasmon_and_onset": "none, as they are those of the mean ε", "lowest_plasmon_eV": 15.52, "interband_onset_eV": null, "reflectance_percent": {"450 nm": 24, "550 nm": 30, "633 nm": 37, "650 nm": 38}, "permittivity_at_633_nm": {"ε1": 0.65, "ε2": 8.2}, "dip_in_reflectance": {"wavelength_nm": 420, "reflectance_percent": 23}, "interband_ε2": {"0.5 eV": 30, "0.75 eV": 28, "1 eV": 23, "1.25 eV": 17, "1.5 eV": 12, "2 eV": 7.8, "3 eV": 4.6, "5 eV": 8.2}, "colour_CIELAB": {"L*": 62, "a*": 4, "b*": 11, "C*": 12}, "sunlight_absorbed_by_an_opaque_piece_percent": 58, "daylight_through_a_10_nm_film_percent": 53, "width_of_hyperbolic_range_eV": 0.0, "absorption_of_a_small_sphere_in_water_um2_per_um3": {"400 to 700 nm": 21, "700 to 1350 nm": 10}, "mean_interband_ε2_from_800_to_2500_nm": 22}, "ground_state": {"method": "r²SCAN+rVV10", "program": "dft", "energy_above_hull_meV_per_atom": 0, "magnetic_order": "none"}, "notes_on_the_results": {"notes": ["The free electrons' plasma energy is 2.39 eV (2.5 at 5° from a, 2.4 along b and 2.3 nearly perpendicular to the ab plane). The mean ε₁ first rises through zero at 0.43 eV, but with an ε₂ of 35 that is too damped to count as a plasmon. The lowest zero that is sharp, or has little loss, is the plasmon at 15.52 eV.", "Up to 8 eV, the mean ε₂ of the transitions between bands has a local peak of 8.8 at 5.4 eV. It is already over 1 at 0.3 eV, the lowest energy that is looked at, so no onset is given. A clear window, in which it stays under 1 just above the plasmon, is looked for only where the plasmon lies under 5 eV.", "Between 0.5 and 5 eV, a small sphere of it in water absorbs with its most prominent peak at 2.38 eV, where its cross-section for each volume is 23 μm² per μm³ and ε is 1.7 + 5.8i for the polarisation that absorbs most. By 5 eV that cross-section has risen further, to 36. The sphere's plasmon needs ε₁ near −3.5 and a small ε₂.", "From 0.82 eV to 1.26 eV, ε₁ is negative for one polarisation and positive for another, and that is the widest of several such stretches. But to count as hyperbolic it has to be larger in size than ε₂ in both, and no such range is 0.05 eV wide. Within that stretch it comes nearest at 0.96 eV, where ε is −2.8 + 25i along b and 2.6 + 23i perpendicular to the ab plane."]}, "run_times": {"this_property": ["r²SCAN+rVV10 single point with independent-particle optics (12 atoms, 192 k-points, 203 bands, k·p interpolation between the k-points): 82 s on 16 vCPUs (AMD EPYC)."]}}